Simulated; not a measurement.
{"formula": "Nb10C7", "space_group": "C2/m", "property": "optical response and colour of a metal", "method": {"name": "r²SCAN", "program": "dft", "known_error": "In our tests on 21 metals, its reflectance near 633 nm missed the measured one by 4 percentage points in the median, but by 19 to 28 in copper, TiN and AuAl₂, and in an earlier test by 38 in VN."}, "notes": ["The spectrum is that of independent particles, without local fields or spin–orbit coupling. The free electrons' damping isn't calculated, but taken as 0.1 eV. The transitions between bands are smeared by 0.1 eV, and their lifetimes, which would smooth peaks and dips, are left out.", "A reflectance is a flat surface's at normal incidence, and the colour is that of its mirror reflection in daylight. They and ε are means over polarisations. The film is free-standing and has that mean ε, and the sunlight is AM1.5G. The sphere is far smaller than the wavelength, and a value for a range is a mean over photon energy.", "The lowest plasmon is taken as the first energy at which ε₁ rises through zero with an ε₂ under 2, or under 5 if that zero is sharp. The strongest peak of energy loss can lie far higher. Over 8 eV ε₁ often grazes zero, so the plasmon can be many eV wide, and another zero could have counted. Its energy hasn't been tested against measurement."], "structure": {"cell": {"a": 5.471, "b": 15.65, "c": 5.486, "beta": 109.6}, "sites": [["Nb", "4i", 0.2354, 0, 0.7645], ["Nb", "8j", 0.2436, 0.3043, 0.2692], ["Nb", "8j", 0.249, 0.1024, 0.24], ["C", "2a", 0, 0, 0], ["C", "4g", 0, 0.3992, 0], ["C", "4h", 0, 0.1011, 0.5], ["C", "4h", 0, 0.3006, 0.5]], "relaxed_in": "r²SCAN", "starting_structure": "a calculated one from the Materials Project"}, "values": {"unscreened_plasma_energy_of_free_electrons_eV": 2.39, "least_unscreened_plasma_energy_over_polarisations_eV": 2.24, "polarisation_of_plasmon_and_onset": "in the direction in which the crystal conducts best", "lowest_plasmon_eV": 22.63, "interband_onset_eV": null, "reflectance_percent": {"450 nm": 52, "550 nm": 53, "633 nm": 52, "650 nm": 53}, "permittivity_at_633_nm": {"ε1": 4.2, "ε2": 22}, "interband_ε2": {"0.5 eV": 87, "0.75 eV": 55, "1 eV": 41, "1.25 eV": 34, "1.5 eV": 29, "2 eV": 22, "3 eV": 17, "5 eV": 11}, "colour_CIELAB": {"L*": 78, "a*": -1, "b*": 1, "C*": 1}, "sunlight_absorbed_by_an_opaque_piece_percent": 43, "daylight_through_a_10_nm_film_percent": 20, "width_of_hyperbolic_range_eV": 0.0, "absorption_of_a_small_sphere_in_water_um2_per_um3": {"400 to 700 nm": 12, "700 to 1350 nm": 4.6}, "mean_interband_ε2_from_800_to_2500_nm": 46}, "ground_state": {"method": "r²SCAN", "program": "dft", "energy_above_hull_meV_per_atom": 46, "magnetic_order": "none"}, "notes_on_the_results": {"notes": ["The free electrons' plasma energy is 2.39 eV (2.6 along a, 2.3 perpendicular to the ab plane and 2.2 along b). The plasmon is given for light polarised in the direction in which the crystal conducts best. That polarisation's ε₁ first rises through zero at 0.78 eV, but with an ε₂ of 48 that is too damped to count as a plasmon. The lowest zero that is sharp, or has little loss, is the plasmon at 22.63 eV.", "For light polarised in the direction in which the crystal conducts best, the ε₂ of the transitions between bands is already over 1 at 0.3 eV, the lowest energy that is looked at, so no onset is given. A clear window, in which it stays under 1 just above the plasmon, is looked for only where the plasmon lies under 5 eV.", "At 633 nm, depending on the polarisation, the reflectance runs from 50 to 55%, a contrast of 5 points.", "The absorption of a small sphere of it in water has no strong, clear peak between 0.5 and 5 eV, but rises to 44 μm² per μm³ by 5 eV. The sphere's plasmon needs ε₁ near −3.5 and a small ε₂.", "From 5.45 eV to 6.26 eV, ε₁ is negative for one polarisation and positive for another, and that is the widest of several such stretches. But to count as hyperbolic it has to be larger in size than ε₂ in both, and no such range is 0.05 eV wide. Within that stretch it comes nearest at 5.64 eV, where ε is −0.37 + 10i at 11° from a and 0.38 + 10i along b."]}, "run_times": {"this_property": ["r²SCAN single point with independent-particle optics (17 atoms, 320 k-points, 120 empty bands): 86 min on 16 vCPUs (AMD EPYC)."]}}